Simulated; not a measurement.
{"formula": "NaBa3FeO6", "space_group": "R-3c", "property": "magnetic ordering temperature, exchange couplings and magnons", "method": {"name": "r²SCAN+U (U = 2.5 eV on Fe) fit to collinear orders' energies, with a classical Monte Carlo", "program": "The DFT code and UppASD 6.0.2", "known_error": "On oxides and fluorides with a U it was mostly too low, and came within a quarter of the measured ordering temperature for 7 of 9 in our first test but only 1 of 11 in a second, where it gave 0.1 to 2 times the measured one, and it was far too high for a ferromagnetic iodide."}, "notes": ["The couplings are from the energies of collinear orders, with the relaxed crystal held. 10 runs were made, in cells of up to 44 atoms. The k-meshes have 16 to 32 points.", "The magnons are from linear spin-wave theory without anisotropy.", "The Curie–Weiss temperature is much rougher than an ordering temperature, and can have the wrong sign where couplings compete.", "A coupling's neighbours are the number of such pairs that an atom of its first site has, on average.", "With the same couplings, quantum spins S would have mean-field and Curie–Weiss temperatures (S + 1)/S times as large as these classical ones.", "With a U the couplings and magnons may still be too strong. Classical spins order too low, which can hide that in the temperature.", "The remaining notes are on the crystal's structure and ground state.", "In our tests on oxides, the gap in r²SCAN with a U missed measured ones by 0.5 eV on average, and was about as often too wide as too narrow.", "r²SCAN+U can choose the wrong magnetic order, or give one to a crystal that really has none."], "structure": {"cell": {"a": 10.019, "c": 11.745}, "sites": [["Na", "6a", 0, 0, 0.25], ["Ba", "18e", 0.3561, 0, 0.25], ["Fe", "6b", 0, 0, 0], ["O", "36f", 0.0142, 0.1611, 0.4043]], "relaxed_in": "r²SCAN+U (U = 2.5 eV on Fe)", "starting_structure": "a guess, made by putting other elements into another crystal's structure, and relaxing or resizing it with learned potentials"}, "values": {"neel_temperature_K": 13, "mean_field_temperature_K": 17, "curie_weiss_temperature_K": -2.9, "model_keeps_the_order": true, "magnon_bandwidth_meV": 4.2, "fastest_magnon_speed_km_per_s": 1.5, "slowest_magnon_speed_km_per_s": 1.1, "mean_spins_with_what_they_induce_μB": {"Fe": 3.0}, "chief_couplings": [{"pair": "Fe–Fe", "distance_Å": 5.87, "neighbours": 2, "spins": "opposed", "J_meV": -0.74}, {"pair": "Fe–Fe", "distance_Å": 6.11, "neighbours": 6, "spins": "opposed", "J_meV": -0.18}, {"pair": "Fe–Fe", "distance_Å": 6.98, "neighbours": 6, "spins": "parallel", "J_meV": 0.31}]}, "ground_state": {"method": "r²SCAN+U", "program": "dft", "energy_above_hull_meV_per_atom": 0, "magnetic_order": "antiferromagnetic"}, "notes_on_the_results": {"notes": ["They are fitted to E = −Σ J e·e over pairs of unit vectors, so a positive J favours parallel spins. There are 3 couplings, out to 7.0 Å, which take in those of longer bonds. The fit misses the energies by 0.00 meV per spin, where those energies span 3.1 meV per spin.", "All of one atom's couplings add up to: Fe +4.42 meV. In such a sum each counts as positive where it favours this order. In the model, parallel spins lie 2.6 meV per spin above this order, with the structure held.", "In the model this order is stable against every small turn, so no spiral, canting or other order lies lower."]}, "run_times": {"this_property": ["r²SCAN+U single point, 2 runs (22 atoms, 32 k-points, spin-polarised): 26 to 27 s each on 4 vCPUs (Intel Xeon).", "r²SCAN+U single point, 8 runs (44 atoms, 16 k-points, spin-polarised): 11 to 19 s each on 16 vCPUs, summing to 1.9 min.", "UppASD, classical Heisenberg Monte Carlo temperature scan with the model's ground state and spin waves (2 spins and 14 couplings per cell, supercells of some thousands of spins): 20 s on 16 vCPUs (Intel Xeon).", "Together these used 40 vCPU-minutes."]}}